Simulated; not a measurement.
{"material": "amorphous Ta₇₅Hf₁₉La₆ oxide", "family": "optical oxide films and glasses", "design": {"base": "Ta", "second": "Hf", "second_percent": 19, "third": "La", "third_percent": 6, "fourth": null, "fourth_percent": 0}, "nominal_atomic_percent": {"Hf": 5.68, "La": 1.79, "O": 70.1, "Ta": 22.42}, "method": "One cell of this glass, which learned potentials quenched from the melt and DFT then relaxed. One cell's values scatter about the glass's. Springs kept the hot anions from pairing. So fast a quench leaves more disorder than a real glass has, and the composition may really crystallise or unmix. VASP then calculated the cells in r²SCAN+rVV10 at one k-point, without spin. A cell counts as relaxed if no force is over 0.15 eV/Å. A learned potential proposes how the ions follow a strain or a field, and directions in which it slides are pinned. That can leave one cell's modulus a fifth too high. The moduli are Voigt's averages, an upper bound. Neighbours are counted within 1.32 times the cation's usual distance to its three nearest anions, and their means are over the cations. The mean bond length averages each kind of bond's median. The formation energy is from the elements' crystals and molecules, whose runs had their own cutoff and k-meshes, with no correction. The electrons' responses are plain r²SCAN's. The spectrum is of independent electrons on a finer mesh, with the empty bands raised by HSE06's shift. Tauc's line is fitted where α is 30,000 to 200,000 per cm, and no gap is given where it ends well below the cells' lowest transitions. The index is at 633 nm, from ε∞ in a finite field, with that spectrum's dispersion.", "check_against_measurements": {"summary": "Against measurements on dense films and bulk glasses of oxides and oxynitrides, this method's mean error, and its root-mean-square error in a change, were: density 1% low and 5% (45 cases); Young's modulus 18% low and 21% (29 cases); index 1% high and 3% (34 cases); dielectric constant κ 3% low and 37% (76 cases); Tauc gap 13% low and 23% (31 cases, and 1 with no value). Over amorphous materials of all sorts, they were 1% high and 2% for 50 bond lengths, and 1% high and 13% for 53 coordination numbers. No formation energy or thermal conductivity was compared.", "properties": {"density": {"bar": "met", "least_change_taken_as_resolved": "12%"}, "Young's modulus": {"bar": "missed, with an error in a change of 21% (23% among films), against a bar of 11% and 64% for predicting no change", "least_change_taken_as_resolved": "26%"}, "refractive index": {"bar": "missed, with an error in a change of 4.1% among films, against a bar of 3.5% and 19% for predicting no change", "least_change_taken_as_resolved": "7%"}, "dielectric constant κ": {"bar": "missed, with an error in a change of 37% (45% among films), against a bar of 15% and 90% for predicting no change", "least_change_taken_as_resolved": "57%"}, "Tauc gap": {"bar": "missed, with an error in a change of 23%, against a bar of 9% and 39% for predicting no change", "least_change_taken_as_resolved": "26%"}, "mean bond length": {"bar": "missed, with an error in a change of 2.7% among films, against a bar of 2% and 22% for predicting no change", "least_change_taken_as_resolved": "4%"}, "mean coordination number": {"bar": "missed, with an error in a change of 13% (15% among films), against a bar of 10% and 69% for predicting no change", "least_change_taken_as_resolved": "17%"}}}, "atoms_in_the_cell": {"Hf": 5, "La": 2, "O": 68, "Ta": 22}, "density_g_per_cm3": 7.998, "youngs_modulus_gpa": 94.195, "mean_coordination": 5.793, "mean_bond_length_angstrom": 2.023, "formation_energy_ev_per_atom": -3.178, "bulk_modulus_gpa": 86.748, "shear_modulus_gpa": 35.706, "failures": [], "structure_from_the_learned_potential": {"cubic_cell_side_angstrom": 10.94, "positions_angstrom": {"Hf": [[9.015, 3.016, 0.171], [0.286, 9.214, 6.997], [3.518, 3.243, 10.33], [6.132, 8.617, 9.7], [5.664, 7.555, 4.197]], "La": [[0.942, 1.918, 8.008], [6.208, 0.728, 0.865]], "O": [[4.374, 8.151, 8.928], [5.583, 9.217, 0.645], [4.918, 9.16, 5.645], [7.278, 8.39, 3.16], [8.154, 9.202, 9.67], [10.613, 10.041, 0.005], [3.27, 6.23, 7.671], [9.724, 3.195, 9.011], [0.784, 6.378, 5.775], [7.531, 4.217, 4.02], [2.174, 6.447, 3.223], [4.212, 0.206, 1.792], [2.214, 8.527, 6.73], [8.125, 10.39, 1.347], [2.955, 1.508, 9.115], [5.389, 3.61, 5.908], [9.556, 8.2, 6.918], [4.765, 4.29, 1.041], [2.365, 3.058, 3.764], [5.069, 5.928, 2.994], [7.557, 5.498, 1.616], [0.784, 8.526, 8.868], [0.734, 3.722, 6.727], [9.989, 4.96, 0.149], [7.356, 2.85, 1.499], [10.161, 2.878, 3.781], [4.806, 6.717, 5.921], [10.12, 5.561, 3.871], [4.753, 1.064, 4.448], [7.4, 7.033, 5.313], [2.827, 9.547, 10.661], [9.78, 10.301, 3.459], [8.477, 1.216, 10.374], [5.676, 0.981, 6.891], [8.02, 0.6, 4.881], [7.283, 2.901, 7.7], [1.452, 3.455, 9.814], [6.546, 6.814, 10.416], [5.077, 3.225, 3.38], [8.736, 6.228, 8.879], [8.99, 5.083, 6.548], [0.974, 7.031, 0.244], [2.609, 2.239, 1.021], [3.771, 10.349, 7.55], [8.295, 0.234, 7.824], [4.387, 8.684, 3.176], [6.626, 5.506, 7.616], [1.443, 4.571, 1.666], [0.779, 5.723, 8.686], [5.727, 10.64, 9.48], [3.072, 1.615, 6.238], [10.713, 10.775, 8.348], [10.635, 2.448, 1.117], [7.644, 4.291, 10.13], [9.157, 2.465, 5.957], [5.204, 2.062, 10.072], [0.55, 8.648, 4.873], [10.938, 0.221, 5.785], [3.119, 4.448, 5.943], [1.792, 9.392, 1.955], [2.439, 10.358, 4.51], [2.893, 5.222, 10.78], [4.245, 3.959, 8.526], [0.67, 0.942, 3.205], [6.706, 8.259, 7.7], [10.639, 8.121, 2.688], [3.661, 7.304, 1.059], [8.917, 7.718, 0.806]], "Ta": [[7.547, 1.331, 6.639], [4.667, 0.883, 8.568], [8.193, 6.192, 10.909], [9.268, 10.615, 9.646], [3.883, 2.855, 4.884], [8.371, 4.3, 8.335], [4.851, 4.977, 7.089], [1.288, 2.704, 2.161], [3.953, 8.121, 7.138], [8.747, 8.966, 2.258], [3.897, 9.381, 1.491], [1.628, 5.311, 6.99], [9.149, 4.205, 4.814], [3.891, 10.837, 5.569], [3.386, 5.706, 1.738], [0.878, 9.975, 3.443], [0.524, 6.895, 3.914], [6.261, 4.226, 2.331], [9.87, 1.08, 4.527], [0.896, 5.183, 10.492], [1.137, 8.82, 10.634], [7.973, 7.113, 7.052]]}}, "structure_relaxed_by_dft": {"cubic_cell_side_angstrom": 10.901, "positions_angstrom": {"Hf": [[8.981, 2.991, 0.15], [0.3, 9.182, 6.954], [3.507, 3.235, 10.319], [6.099, 8.583, 9.684], [5.653, 7.539, 4.204]], "La": [[0.958, 1.911, 7.95], [6.205, 0.73, 0.882]], "O": [[4.326, 8.108, 8.954], [5.584, 9.195, 0.668], [4.94, 9.112, 5.628], [7.26, 8.379, 3.171], [8.136, 9.113, 9.595], [10.584, 10.012, 10.884], [3.26, 6.204, 7.659], [9.687, 3.175, 8.969], [0.769, 6.4, 5.78], [7.509, 4.189, 4.012], [2.2, 6.416, 3.246], [4.202, 0.236, 1.811], [2.246, 8.514, 6.655], [8.128, 10.339, 1.287], [2.945, 1.472, 9.129], [5.378, 3.569, 5.875], [9.502, 8.202, 6.91], [4.769, 4.282, 1.028], [2.334, 3.093, 3.757], [5.068, 5.903, 2.99], [7.539, 5.488, 1.625], [0.84, 8.526, 8.818], [0.681, 3.733, 6.656], [9.936, 4.941, 0.152], [7.35, 2.83, 1.498], [10.165, 2.894, 3.762], [4.793, 6.668, 5.901], [10.062, 5.566, 3.854], [4.725, 1.046, 4.436], [7.387, 6.971, 5.301], [2.853, 9.575, 10.619], [9.751, 10.285, 3.424], [8.431, 1.206, 10.304], [5.622, 0.931, 6.844], [7.987, 0.617, 4.817], [7.234, 2.855, 7.662], [1.467, 3.47, 9.723], [6.493, 6.783, 10.406], [5.047, 3.191, 3.353], [8.691, 6.218, 8.848], [8.963, 5.083, 6.545], [0.964, 7.018, 0.224], [2.585, 2.247, 1.028], [3.766, 10.3, 7.554], [8.248, 0.206, 7.767], [4.364, 8.642, 3.177], [6.6, 5.46, 7.596], [1.379, 4.584, 1.667], [0.739, 5.733, 8.655], [5.737, 10.61, 9.458], [3.02, 1.594, 6.215], [10.675, 10.748, 8.302], [10.586, 2.411, 1.1], [7.604, 4.279, 10.093], [9.129, 2.447, 5.923], [5.205, 2.074, 10.063], [0.504, 8.631, 4.861], [0.025, 0.211, 5.759], [3.101, 4.423, 5.931], [1.795, 9.353, 1.926], [2.447, 10.294, 4.478], [2.878, 5.193, 10.769], [4.208, 3.895, 8.481], [0.676, 0.949, 3.194], [6.594, 8.207, 7.656], [10.628, 8.104, 2.667], [3.633, 7.296, 1.06], [8.911, 7.688, 0.805]], "Ta": [[7.49, 1.305, 6.576], [4.667, 0.906, 8.564], [8.163, 6.176, 10.867], [9.221, 10.56, 9.583], [3.863, 2.83, 4.858], [8.313, 4.271, 8.294], [4.824, 4.939, 7.057], [1.256, 2.711, 2.17], [3.974, 8.087, 7.142], [8.733, 8.937, 2.252], [3.886, 9.366, 1.498], [1.603, 5.303, 6.983], [9.13, 4.196, 4.815], [3.883, 10.776, 5.58], [3.389, 5.693, 1.75], [0.887, 9.93, 3.431], [0.529, 6.866, 3.904], [6.252, 4.211, 2.33], [9.86, 1.09, 4.502], [0.886, 5.177, 10.471], [1.168, 8.815, 10.596], [7.937, 7.097, 7.048]]}}, "run_times": ["melt and quench on the learned potential PET-MAD-S 1.6, 3 runs (100 atoms): 4,343 to 5,926 s each on 4 vCPUs (Intel Xeon).", "r²SCAN+rVV10 relaxation in VASP, 6 runs (97 to 101 atoms): 353 to 2,217 s each on 16 vCPUs (AMD EPYC, Intel Xeon).", "r²SCAN response to a field in VASP, 4 runs (97 to 101 atoms): 1,477 to 5,125 s each on 16 vCPUs (AMD EPYC, Intel Xeon).", "r²SCAN+rVV10 force constants in VASP, 4 runs (97 to 101 atoms): 710 to 1,078 s each on 16 vCPUs (AMD EPYC, Intel Xeon).", "r²SCAN+rVV10 elastic constants in VASP, 6 runs (97 to 101 atoms): 1,022 to 1,942 s each on 16 vCPUs (AMD EPYC, Intel Xeon).", "HSE06 levels in VASP, 4 runs (97 to 101 atoms): 298 to 445 s each on 16 vCPUs (AMD EPYC, Intel Xeon).", "r²SCAN optical spectrum in VASP, 4 runs (97 to 101 atoms): 694 to 998 s each on 16 vCPUs (AMD EPYC, Intel Xeon).", "melt and quench on the learned potential PET-MAD-S 1.6 (with VASP's single points, to correct its pressure), 3 runs (97 to 101 atoms): 6,928 to 8,053 s each on 4 vCPUs (AMD EPYC)."]}